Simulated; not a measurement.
{"formula": "Ba4Sr", "space_group": "R-3m", "property": "magnetic moments under pressure", "method": {"name": "r²SCAN, from cells of slightly less and more volume with the shape and atoms relaxed, at 0 K", "program": "dft", "known_error": "In our tests of r²SCAN on three strongly magnetic metals, the net moment's fall with pressure was within 12% of the measured one in two of them, but three times too small in YFe₂, and in 29 crystals whose d ln m/d ln V was 1 or more, another meta-GGA found no magnetic order in half, and typically differed by a factor of two in the rest."}, "caution": "Some of these results are doubtful; see the notes after them.", "values": {"log_moment_slope_with_log_volume": 0.18, "hydrostatic_bulk_modulus_GPa": 9.2}, "structure": {"cell": {"a": 7.183, "c": 21.975}, "sites": [["Ba", "6c", 0, 0, 0.1986], ["Ba", "6c", 0, 0, 0.3982], ["Sr", "3a", 0, 0, 0]], "relaxed_in": "r²SCAN", "starting_structure": "a calculated one from the Alexandria database"}, "ground_state": {"method": "r²SCAN", "program": "dft", "energy_above_hull_meV_per_atom": 1, "magnetic_order": "ferromagnetic", "kind_of_order_is_decided_in_this_method": false}, "notes_on_the_results": {"notes": ["Those differ slightly, which adds to the error of any difference between the runs, and can by itself fail a check.", "With 2% less and more volume (steps of 0.02 in ln V), and the shape and atoms relaxed, in the same magnetic order, the pressure changes by +0.19 and −0.18 GPa, which is a bulk modulus of 9.2 GPa. Each 1% of volume changes a by 0.33% and c by 0.34%.", "The integral of the spin density's size, which is 0.56 μB per atom, changes by −0.43% when squeezed and by +0.30% when stretched, so d ln m/d ln V is 0.18. The net moment changes by +0.013 and −0.010 μB per formula unit.", "Its elastic constants didn't settle whether the structure is mechanically stable, and these results are for it with its symmetry kept.", "The remaining notes are on the crystal's structure and ground state.", "The magnetic order is undecided, since a rougher run with opposed spins, which are slight within the atomic spheres, ended near or below parallel spins and wasn't followed up. DFT often gives a metal weak moments that the real one lacks, so this one's may not be real.", "A distortion to a lower symmetry strains the crystal by up to 1.5%, which is averaged out in the structure that is given."]}, "run_times": {"this_property": ["r²SCAN relaxation in a fixed cell, 9 runs (10 atoms, 144 k-points, spin-polarised): from 78 s (2 steps) to 4.1 min (3 steps) on 16 vCPUs, summing to 20 min.", "r²SCAN relaxation in a fixed cell, 7 runs (10 atoms, 144 k-points, spin-polarised, 2 steps): 3.8 to 7.6 min each on 32 vCPUs, summing to 44 min.", "Together these used 29 vCPU-hours."]}}